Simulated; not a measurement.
{"formula": "TiPd4Al3", "space_group": "R-3m", "property": "plasma frequency and Fermi velocity", "method": {"name": "r²SCAN", "program": "The DFT code and BoltzTraP2 26.3.1", "known_error": "In our tests on 28 metals, its plasma frequencies missed the measured ones by 13% in the median and were mostly too high, most of all in the magnets Fe and FeSn, at 1.7 and 2.6 times the measured."}, "notes": ["BoltzTraP2 interpolated the bands from 1248 irreducible k-points. The sums over the Fermi surface are at 300 K, without spin–orbit coupling. The plasma frequency is Drude's, unscreened. All electrons are taken to have one mean free path λ, which isn't calculated. Correlations that make electrons heavier are left out."], "values": {"plasma_frequency_eV": 3.48, "rms_fermi_velocity_1e5_m_per_s": 3.58, "resistivity_times_mean_free_path_1e-16_ohm_m2": 16.9, "lowest_plasma_frequency_eV": 3.37, "highest_plasma_frequency_eV": 3.54, "resistivity_times_mean_free_path_along_best_axis_1e-16_ohm_m2": 16.4, "resistivity_times_mean_free_path_along_worst_axis_1e-16_ohm_m2": 17.2}, "structure": {"cell": {"a": 4.361, "c": 21.278}, "sites": [["Ti", "3a", 0, 0, 0], ["Pd", "6c", 0, 0, 0.1259], ["Pd", "6c", 0, 0, 0.3741], ["Al", "3b", 0, 0, 0.5], ["Al", "6c", 0, 0, 0.2494]], "relaxed_in": "r²SCAN", "starting_structure": "a calculated one from the Alexandria database"}, "ground_state": {"method": "r²SCAN", "program": "dft", "energy_above_hull_meV_per_atom": 35, "magnetic_order": "none"}, "notes_on_the_results": {"notes": ["The plasma frequency is 3.54 eV in the ab plane and 3.37 along c, with a root mean square of 3.48. On their own k-mesh, these sums have 0.53 states per eV and atom at the Fermi level.", "The resistivity times λ is 17.2 × 10⁻¹⁶ Ω m² in the ab plane and 16.4 along c, with a harmonic mean of 16.9."]}, "run_times": {"this_property": ["r²SCAN single point with band energies (8 atoms, 500 k-points, bands at 88 k-points): 15 s on 4 vCPUs (AMD EPYC).", "r²SCAN single point with band energies, 6 runs (8 atoms, 500 k-points): from 7 s (bands at 213 k-points) to 14 s (bands at 1,248 k-points) on 16 vCPUs (AMD EPYC), summing to 56 s.", "BoltzTraP2, band interpolation and Boltzmann transport, 4 runs (8 atoms, 6 bands): from 4 s (88 irreducible k-points) to 20 s (1,248 irreducible k-points) on 4 vCPUs (Intel Xeon), summing to 39 s.", "Together these used 19 vCPU-minutes."]}}